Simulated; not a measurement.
{"formula": "Rb3K3SnI8", "space_group": "R-3m", "property": "electric field gradients and quadrupole couplings", "method": {"name": "r²SCAN+rVV10", "program": "dft", "known_error": "In our tests on 74 crystals, 83 quadrupole couplings of various elements lay typically 10% from the measured ones, and within 25% four times in five, though small ones can be far off."}, "notes": ["The gradients are for atoms at rest. Vzz is the tensor's principal value of largest size. A coupling is the size of eQVzz/h, for the isotope's tabulated quadrupole moment Q (Stone, IAEA, INDC(NDS)-0833, 2021). A site's number counts its element's sites in the structure's order.", "Spin–orbit coupling is left out, which can move the gradients at and beside Sn and I. In our tests it moved some heavy elements' by next to nothing, and Bi's in Bi₂Se₃ by over half.", "The remaining notes are on the crystal's structure and ground state.", "The gap of a halide in r²SCAN+rVV10 is typically 25 to 35% too narrow, by our tests.", "With spin–orbit coupling a gap in r²SCAN+rVV10 is usually too narrow, so it needn't be nearer the real one than the gap without."], "caution": "Some of these results are doubtful; see the notes after them.", "values": {"sites": {"Rb": {"Vzz_1e21_V_per_m2": -1.54, "asymmetry": 0.86, "isotope": "87Rb", "quadrupole_coupling_size_MHz": 4.97, "highest_NQR_line_MHz": 2.77}, "K": {"Vzz_1e21_V_per_m2": 0.54, "asymmetry": 0.53, "isotope": "39K", "quadrupole_coupling_size_MHz": 0.784, "highest_NQR_line_MHz": 0.409}, "Sn": {"Vzz_1e21_V_per_m2": 0.2, "asymmetry": 0.0}, "I1": {"Vzz_1e21_V_per_m2": 1.0, "asymmetry": 0.0, "Vzz_axis": "along c", "isotope": "127I", "quadrupole_coupling_size_MHz": 16.7, "highest_NQR_line_MHz": 5.0}, "I2": {"Vzz_1e21_V_per_m2": 16.6, "asymmetry": 0.06, "Vzz_axis": "towards a neighbouring Sn", "isotope": "127I", "quadrupole_coupling_size_MHz": 277, "highest_NQR_line_MHz": 82.9}}}, "structure": {"cell": {"a": 9.942, "c": 25.088}, "sites": [["Rb", "9d", 0.5, 0, 0.5], ["K", "9e", 0.5, 0, 0], ["Sn", "3a", 0, 0, 0], ["I", "6c", 0, 0, 0.2541], ["I", "18h", 0.1535, 0.8465, 0.0729]], "relaxed_in": "r²SCAN+rVV10", "starting_structure": "a calculated one from the Alexandria database"}, "ground_state": {"method": "r²SCAN+rVV10", "program": "dft", "energy_above_hull_meV_per_atom": 21, "magnetic_order": "none"}, "notes_on_the_results": {"notes": ["By Löwdin's projections, I1's p orbital along the axis of Vzz holds 1.92 electrons, and the two across it 1.92 each on average; I2's p orbital along the axis of Vzz holds 1.76 electrons, and the two across it 1.92 each on average. These counts move charge from anions to cations, so they compare only between sites with like neighbours, and to about 0.03 electron. In our tests an imbalance of under 0.2 electron followed the gradient poorly.", "Where the asymmetry is near 1, Vzz's sign and axis say little."]}, "run_times": {"this_property": ["r²SCAN+rVV10 single point with electric field gradients (15 atoms, 4×4×4 k-mesh): 71 s on 4 vCPUs (Intel Xeon).", "r²SCAN+rVV10 single point (15 atoms, 4×4×4 k-mesh): 87 s on 4 vCPUs (Intel Xeon).", "Together these used 11 vCPU-minutes."]}}